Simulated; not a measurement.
{"material": "amorphous SrTiO₃", "defect": "N in place of O", "method": "These results are calculated by density functional theory, in the hybrid HSE06 unless a key names another functional. The film is modelled by 6 periodic cells, with no surface, which were chosen from 8 for a low energy and a wide gap. First the learned potential PET-MAD-S 1.6 quenched them from the melt at about 60 K/ps, with springs to keep hot anions from pairing. r²SCAN then aged each by keeping whichever of over 100 local disturbances lowered it, and r²SCAN+rVV10 relaxed it to zero stress. Plain r²SCAN then relaxed its atoms once more. Each site is a random O atom of a cell. The film only relaxes about the defect, and isn't melted or annealed with it, so an impurity that was there during growth may be bonded otherwise. Our plane-wave PAW DFT code relaxed each charge at fixed volume and spin, first in r²SCAN (500 eV) from distorted starts and from the neighbouring charges' structures, and then in HSE06 (450 eV) from the best of those, at Γ. Spin–orbit coupling and zero-point motion are left out. Charged cells have Kumagai and Oba's correction, and vertical levels that of Gake et al., both in our own code, with the film's dielectric constants from perturbation theory in r²SCAN, at Γ in one to three of its cells.", "known_error": "In our tests, mostly on vacancies, H and main-group guests in oxides and nitrides, a site's thermodynamic level in HSE06 moved by 0.05 eV in VASP at the same structures (root mean square), by 0.2 in a cell four times as large, and by 0.2 with 60% more starts, which moved a mean of six sites by 0.1. Most hardly moved, and a few by 1 eV or more. Those starts moved HSE06's vertical levels by 0.4 eV, and formation energies in both HSE06 and r²SCAN by 0.2, apart from two sites in Si₃N₄. Where we compared them, HSE06's gaps of such cells lay from about 1.5 eV under measured ones (SiO₂ and AlN) to about 1 over (Nb₂O₅), so whether a level near an edge is in a real film's gap isn't settled.", "check_against_measurements": "In HSE06, eleven vertical levels in amorphous oxides were 0.9 eV from measured absorption, photoemission and detrapping energies (root mean square), which misses our bar of 0.6, though an absorption also has the attraction that these leave out. The error in a change was 1.2 eV, against 2.1 for predicting none. HSE06's thermodynamic levels in two silicate glasses failed against redox potentials in melts: under 80% of pairs were in order, and changes were worse than predicting none. A melt compensates each charge and these cells don't, and the errors follow the defect's charge, by about 1 eV for each unit.", "definitions": "A level is the Fermi level at which two relaxed charges are equal in energy, whatever barrier lies between them. A vertical level keeps the atoms of its first charge, and has no attraction between electron and hole. Each method's edges are its own highest filled and lowest empty levels of the same cell with nothing added. They can be tail states, and they and the film's own traps can lie on the miscoordinated atoms that a fast quench leaves. U is the level at which a charge gains an electron less that at which it loses one. It is given only at sites where every carrier is on or beside the defect, so its mean needn't be the difference of the mean levels. A carrier counts as spread if under about half of it lies in a sphere of 15 atoms' volume. So small a cell can't hold a shallow, hydrogen-like state. A state with no unpaired electron is spin-restricted. Each method has its own state of each charge, which is the lowest that it found, except that one with a spread carrier has to be 0.7 eV lower to count, and one with a carrier trapped elsewhere 0.5 eV. Charges that weren't tried can be lower, as the film itself can trap further carriers. A bond is any contact within 0.45 Å of the covalent radii's sum that no third atom bridges at over 80°. Formation energies have the Fermi level at the method's own valence edge, and exchange atoms with N₂ molecules and O₂ molecules. They leave out what the glass itself gained, where undoing the defect shows a gain. An atom's spin or share is that in its Voronoi cell.", "charges_tried": ["+1", "0", "−1"], "site": "6 of 6", "place_angstrom": [1.95, 7.58, 9.74], "bonds_of_the_O_that_was_there_in_r2scan": "Ti at 1.91, Ti at 1.96, Sr at 2.40, Sr at 2.53 Å", "the_host_cells_atoms_by_number_of_bonds_in_r2scan": {"O": {"3": 15, "4": 42, "5": 6}, "Sr": {"6": 11, "7": 8, "8": 1, "9": 1}, "Ti": {"4": 4, "5": 14, "6": 3}}, "structure_before_relaxing_made_from_the_r2scan_host": {"lattice_angstrom": [[11.464, -0.147, -0.447], [-0.154, 11.948, -0.421], [-0.447, -0.413, 11.428]], "positions_angstrom": {"O1": [4.31, 3.38, 9.36], "O2": [9.69, 2.87, 1.45], "O3": [8.08, 9.52, 4.26], "O4": [0.43, 6.87, 7.25], "O5": [6.58, 5.36, 3.87], "O6": [7.07, 0.87, 1.46], "O7": [7.52, 3.92, 6.36], "O8": [5.19, -0.93, 2.92], "O9": [7.19, 2.65, 3.82], "O10": [8.88, 6.12, 5.21], "O11": [7.05, 2.69, 9.05], "O12": [3.0, 1.27, 5.42], "O13": [4.78, 1.73, 2.46], "O14": [0.93, 8.01, 1.34], "O15": [8.18, -0.38, 10.66], "O16": [4.66, 0.26, 7.65], "O17": [10.14, 4.43, 7.77], "O18": [1.79, -0.39, 3.72], "O19": [7.83, 6.13, 10.12], "O20": [3.42, 10.36, 5.35], "O21": [0.75, 3.83, 2.87], "O22": [0.67, 9.39, 8.2], "O23": [5.13, 7.46, 9.71], "O24": [3.5, 4.39, 2.93], "O25": [7.54, 9.97, 1.96], "O26": [10.21, 2.98, 10.03], "O27": [7.76, 8.87, 10.9], "O28": [2.24, 0.09, 9.33], "O29": [3.18, 11.22, 0.6], "O30": [6.79, 10.86, 7.37], "O31": [3.06, 5.73, 0.04], "O32": [0.88, 8.82, 4.51], "O33": [1.3, 3.81, 8.76], "O34": [4.83, 3.07, 6.74], "O35": [3.97, 6.83, 6.81], "O36": [10.84, 1.75, 5.72], "O37": [5.46, 8.34, 3.36], "O38": [3.59, 8.27, 0.69], "O39": [10.67, 0.25, 8.13], "O40": [9.93, 7.79, 8.66], "O41": [2.42, 6.94, 3.24], "O42": [9.62, 3.89, 3.94], "O43": [1.74, 13.85, 0.25], "O44": [2.19, 4.71, 5.31], "O45": [6.28, 3.77, 1.0], "O46": [10.16, 11.2, 3.99], "O47": [0.96, -0.41, 6.83], "O48": [0.28, 11.16, 10.4], "O49": [0.02, 6.1, 3.89], "O50": [5.96, 10.94, -0.27], "O51": [9.46, 11.41, 1.33], "O52": [9.42, 10.22, 6.47], "O53": [11.48, 5.94, 9.88], "O54": [5.78, 5.48, 8.02], "O55": [9.65, 5.66, 1.39], "O56": [6.95, 8.0, 7.32], "O57": [5.99, 10.86, 4.99], "O58": [8.29, 12.49, 5.51], "O59": [6.77, 7.04, 0.91], "O60": [4.46, 1.14, -0.2], "O61": [4.41, 9.28, 7.78], "O62": [10.13, 8.52, 2.48], "Sr63": [3.89, 3.49, 0.31], "Sr64": [10.22, 7.59, -0.14], "Sr65": [6.01, 0.56, 9.74], "Sr66": [2.36, 1.96, 3.14], "Sr67": [8.29, 5.99, 7.67], "Sr68": [3.59, 9.28, 10.15], "Sr69": [4.72, 6.38, 1.99], "Sr70": [8.01, 7.13, 2.96], "Sr71": [2.77, 2.01, 7.79], "Sr72": [3.09, 5.48, 8.91], "Sr73": [3.0, 9.61, 2.59], "Sr74": [2.31, 8.43, 6.42], "Sr75": [10.79, 1.31, -0.15], "Sr76": [4.66, 5.04, 5.36], "Sr77": [9.36, 1.48, 3.55], "Sr78": [5.55, 1.36, 5.23], "Sr79": [10.24, 8.23, 5.43], "Sr80": [8.5, 9.7, 8.68], "Sr81": [-0.11, 4.65, 6.13], "Sr82": [9.02, 2.29, 7.72], "Sr83": [8.36, 4.29, -0.25], "Ti84": [6.25, 9.88, 3.34], "Ti85": [-0.22, 4.34, 9.6], "Ti86": [1.97, 5.11, 3.6], "Ti87": [6.66, 7.31, 10.78], "Ti88": [2.22, 7.31, 0.08], "Ti89": [5.35, 7.49, 7.83], "Ti90": [0.61, 7.66, 3.21], "Ti91": [0.2, 7.6, 8.84], "Ti92": [10.5, 12.01, 5.73], "Ti93": [10.42, 4.31, 2.32], "Ti94": [2.57, 0.51, -0.16], "Ti95": [5.1, 0.06, 1.31], "Ti96": [4.94, 10.64, 6.63], "Ti97": [9.34, 10.14, 2.73], "Ti98": [2.25, -0.34, 5.41], "Ti99": [7.82, 10.8, 5.8], "Ti100": [5.7, 3.65, 8.21], "Ti101": [0.48, 11.2, 8.55], "Ti102": [7.86, 11.07, 0.25], "Ti103": [7.96, 4.55, 4.74], "Ti104": [6.44, 2.46, 2.19], "N105": [1.95, 7.58, 9.74]}}, "gap_in_hse06_ev": 4.64, "gap_in_r2scan_ev": 3.29, "levels": [{"charges": "+1/0", "above_valence_edge_in_hse06_ev": 2.38, "below_conduction_edge_in_hse06_ev": 2.26, "above_valence_edge_in_r2scan_ev": 1.37}, {"charges": "0/−1", "above_valence_edge_in_hse06_ev": 1.68, "below_conduction_edge_in_hse06_ev": 2.96, "above_valence_edge_in_r2scan_ev": 1.05}, {"charges": "+1/−1", "above_valence_edge_in_hse06_ev": 2.03, "below_conduction_edge_in_hse06_ev": 2.61, "above_valence_edge_in_r2scan_ev": 1.21}], "vertical_levels": [{"from_charge": "0", "to_charge": "+1", "above_valence_edge_in_hse06_ev": -0.33, "below_conduction_edge_in_hse06_ev": 4.97, "notes_on_hse06": ["Here it lies within the valence band."]}, {"from_charge": "0", "to_charge": "−1", "above_valence_edge_in_hse06_ev": 3.18, "below_conduction_edge_in_hse06_ev": 1.46}, {"from_charge": "−1", "to_charge": "0", "above_valence_edge_in_hse06_ev": 0.41, "below_conduction_edge_in_hse06_ev": 4.23}], "u_by_charge_in_hse06_ev": {"0": -0.7}, "states_in_hse06": [{"charge": "+1", "unpaired_electrons": 0, "carriers": "on or beside the defect", "lowest_of_the_charges_tried_at_fermi_levels": "below 2.03 eV", "formation_energy_in_hse06_ev": 2.97, "formation_energy_in_r2scan_ev": 3.92, "correction_included_in_hse06_ev": 0.09, "bonds_of_the_added_N": "O at 1.48, Ti at 1.93, Ti at 2.02, Sr at 2.69 Å", "new_bonds_between_anions": ["O53–N105 at 1.48 Å"], "unpaired_electrons_tried_in_either_method": [0, 2], "starts": {"HSE06": 1, "r²SCAN": 15}, "largest_force_ev_per_angstrom": 0.03, "relaxed_positions_of_atoms_that_moved_over_0.15_angstrom": {"O1": [4.48, 3.37, 9.38], "O4": [0.28, 7.21, 7.08], "O14": [0.81, 8.32, 1.32], "O17": [10.36, 4.53, 7.84], "O22": [1.19, 9.38, 8.55], "O26": [10.31, 2.87, 9.96], "O28": [2.2, 0.25, 9.32], "O31": [3.31, 5.7, 0.22], "O32": [1.08, 8.75, 4.31], "O33": [1.49, 3.73, 9.02], "O35": [3.93, 6.8, 6.95], "O36": [10.93, 1.62, 5.7], "O38": [3.48, 8.35, 0.53], "O41": [2.26, 6.79, 2.61], "O44": [2.14, 5.1, 5.25], "O47": [0.92, -0.67, 6.85], "O53": [11.59, 5.66, 10.38], "Sr69": [4.86, 6.26, 2.09], "Sr71": [2.91, 2.09, 7.85], "Sr72": [3.24, 5.47, 9.22], "Sr73": [2.9, 9.71, 2.5], "Sr79": [10.2, 8.31, 5.2], "Sr81": [-0.15, 4.96, 6.06], "Ti85": [-0.08, 4.23, 9.68], "Ti88": [2.23, 7.14, 0.54], "Ti90": [0.48, 7.72, 3.05], "Ti91": [0.19, 7.84, 8.75], "N105": [1.02, 6.72, 10.09]}}, {"charge": "0", "unpaired_electrons": 1, "carriers": "on or beside the defect", "formation_energy_in_hse06_ev": 5.35, "formation_energy_in_r2scan_ev": 5.28, "bonds_of_the_added_N": "Ti at 1.94, Ti at 1.98, Sr at 2.49, Sr at 2.54 Å", "atoms_with_most_spin": [{"atom": "N105", "spin": 0.76}, {"atom": "O53", "spin": 0.16, "from_the_added_atom_angstrom": 2.3, "bonds": "Ti at 1.91, Ti at 2.19, Ti at 2.23, Sr at 2.60 Å"}], "unpaired_electrons_tried_in_either_method": [1], "starts": {"HSE06": 1, "r²SCAN": 18}, "largest_force_ev_per_angstrom": 0.021, "relaxed_positions_of_atoms_that_moved_over_0.15_angstrom": {"O4": [0.28, 7.0, 7.18]}}, {"charge": "−1", "unpaired_electrons": 0, "lowest_of_the_charges_tried_at_fermi_levels": "above 2.03 eV", "formation_energy_in_hse06_ev": 7.03, "formation_energy_in_r2scan_ev": 6.33, "correction_included_in_hse06_ev": 0.13, "bonds_of_the_added_N": "Ti at 1.84, Ti at 1.86, Sr at 2.51, Sr at 2.52 Å", "unpaired_electrons_tried_in_either_method": [0, 2], "starts": {"HSE06": 1, "r²SCAN": 9}, "largest_force_ev_per_angstrom": 0.038, "relaxed_positions_of_atoms_that_moved_over_0.15_angstrom": {"O4": [0.33, 7.12, 7.08], "O7": [7.67, 3.93, 6.43], "O17": [10.27, 4.51, 7.97], "O22": [0.92, 9.59, 8.14], "O26": [10.21, 2.75, 10.01], "O28": [2.2, 0.36, 9.3], "O31": [3.23, 5.72, 0.03], "O33": [1.39, 3.76, 8.99], "O40": [10.09, 7.83, 8.91], "O53": [11.44, 5.41, 10.62], "O55": [9.55, 5.61, 1.5], "Sr68": [3.45, 9.13, 10.16], "Sr69": [4.61, 6.48, 1.99], "Sr73": [2.86, 9.7, 2.46], "Sr74": [2.38, 8.35, 6.24], "Sr79": [10.2, 8.28, 5.24], "Sr81": [-0.17, 4.84, 6.23], "Ti85": [-0.16, 4.21, 9.83], "Ti88": [2.1, 7.15, 0.07], "Ti91": [0.3, 7.92, 8.7], "Ti101": [0.54, 11.36, 8.5], "N105": [1.71, 7.37, 9.75]}}]}